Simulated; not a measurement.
{"formula": "VPt9Zn2", "space_group": "P4/mmm", "property": "magnetic ground state among collinear orders", "method": {"name": "r²SCAN", "program": "dft", "known_error": "On metals of V to Ni other than oxides and halides in our tests, it told rightly whether a magnet has a net moment or is an antiferromagnet in 82 of 96, made strong magnets' net moments 14% too large on average, and gave moments to 13 of 22 that have no magnetic order. Its competing phases and elements may have used any of our builds. Put on one zero, their energies agreed within 0.13 meV per atom in nine of ten, but about one magnetic run in fifty ended in another state."}, "notes": ["The moments are spins alone, and a site's is that within a sphere whose radius is about 0.4 of its atom's shortest bond.", "The values with spin–orbit coupling rest on a further run, with no atom moved and the spins started along c. All the others leave it out.", "Plain r²SCAN's moments in the antiferromagnetic metals that we tested were about right where the measured ones are large, but 1 to 2 μB too high where those are about 2 μB or less. Plain r²SCAN also gives moments, small or large, to many metals that have no magnetic order."], "caution": "Some of these results are doubtful; see the notes after them.", "values": {"magnetic_order": "antiferromagnetic", "kind_of_order_is_decided_in_this_method": false, "net_moment_μB_per_formula_unit": 0.0, "site_moments_μB": {"V": [1.12, -1.12]}, "with_spin_orbit": {"sizes_of_spin_moments_μB": {"V": 1.09}}, "without_it_on_the_same_k_points": {"sizes_of_spin_moments_μB": {"V": 1.09}}, "list_of_orders": [{"order": "parallel spins", "energy_meV_per_magnetic_atom": 0}, {"order": "spins opposed in none of the V–V pairs at 3.89 Å and all at 11.66 Å", "energy_meV_per_magnetic_atom": 0.7}, {"order": "the ground state's order (spins opposed in all of the V–V pairs at 3.89 Å and none at 11.66 Å)", "energy_meV_per_magnetic_atom": 0.8}, {"order": "spins opposed in all of the V–V pairs at 3.89 Å and all at 11.66 Å", "energy_meV_per_magnetic_atom": 2.7}]}, "structure": {"cell": {"a": 3.892, "c": 11.658}, "sites": [["V", "1a", 0, 0, 0], ["Pt", "1c", 0.5, 0.5, 0], ["Pt", "2e", 0, 0.5, 0.5], ["Pt", "2h", 0.5, 0.5, 0.3322], ["Pt", "4i", 0, 0.5, 0.1633], ["Zn", "2g", 0, 0, 0.3364]], "relaxed_in": "r²SCAN", "starting_structure": "a calculated one from the Alexandria database"}, "ground_state": {"method": "r²SCAN", "program": "dft", "energy_above_hull_meV_per_atom": 0}, "notes_on_the_results": {"notes": ["By their coarse meshes of k-points, the list's energies can be several meV off.", "The magnetic order is undecided, since the lowest states are too close to rank with confidence. One of them has a net moment of 0.9 μB per formula unit, and the values are for another. Spins are opposed in all of the V–V pairs at 3.89 Å and in none at 5.50 Å. The spins form alternating (110) layers, 2.8 Å apart.", "This is the lowest state found from eight collinear starts. The list's distances and energies, per V, are from rougher runs with fewer k-points, on the structure relaxed from parallel spins. With the two compared states relaxed and with the full k-points, this state lies 2.3 meV per V below parallel spins. The list leaves out further states, from +20 up."]}}